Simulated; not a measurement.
{"material": "amorphous Al₅₇Si₃₇Zr₆ oxide", "family": "amorphous high-κ oxides", "design": {"base": "Al", "second": "Si", "second_percent": 37, "third": "Zr", "third_percent": 6, "fourth": null, "fourth_percent": 0, "nitrogen": 0}, "nominal_atomic_percent": {"Al": 20.99, "O": 63.17, "Si": 13.63, "Zr": 2.21}, "method": "One cell of this glass, which learned potentials quenched from the melt and DFT then relaxed. One cell's values scatter about the glass's. Springs kept the hot anions from pairing. So fast a quench leaves more disorder than a real glass has, and the composition may really crystallise or unmix. VASP then calculated the cells in r²SCAN+rVV10 at one k-point, without spin. A cell counts as relaxed if no force is over 0.15 eV/Å. A learned potential proposes how the ions follow a strain or a field, and directions in which it slides are pinned. That can leave one cell's modulus a fifth too high. The moduli are Voigt's averages, an upper bound. Neighbours are counted within 1.32 times the cation's usual distance to its three nearest anions, and their means are over the cations. The mean bond length averages each kind of bond's median. The formation energy is from the elements' crystals and molecules, whose runs had their own cutoff and k-meshes, with no correction. The electrons' responses are plain r²SCAN's. The spectrum is of independent electrons on a finer mesh, with the empty bands raised by HSE06's shift. Tauc's line is fitted where α is 30,000 to 200,000 per cm, and no gap is given where it ends well below the cells' lowest transitions. The index is at 633 nm, from ε∞ in a finite field, with that spectrum's dispersion.", "check_against_measurements": {"summary": "Against measurements on dense films and bulk glasses of oxides and oxynitrides, this method's mean error, and its root-mean-square error in a change, were: density 1% low and 5% (45 cases); Young's modulus 18% low and 21% (29 cases); index 1% high and 3% (34 cases); dielectric constant κ 3% low and 37% (76 cases); Tauc gap 13% low and 23% (31 cases, and 1 with no value). Over amorphous materials of all sorts, they were 1% high and 2% for 50 bond lengths, and 1% high and 13% for 53 coordination numbers. No formation energy or thermal conductivity was compared.", "properties": {"density": {"bar": "met", "least_change_taken_as_resolved": "12%"}, "Young's modulus": {"bar": "missed, with an error in a change of 21% (23% among films), against a bar of 11% and 64% for predicting no change", "least_change_taken_as_resolved": "26%"}, "refractive index": {"bar": "missed, with an error in a change of 4.1% among films, against a bar of 3.5% and 19% for predicting no change", "least_change_taken_as_resolved": "7%"}, "dielectric constant κ": {"bar": "missed, with an error in a change of 37% (45% among films), against a bar of 15% and 90% for predicting no change", "least_change_taken_as_resolved": "57%"}, "Tauc gap": {"bar": "missed, with an error in a change of 23%, against a bar of 9% and 39% for predicting no change", "least_change_taken_as_resolved": "26%"}, "mean bond length": {"bar": "missed, with an error in a change of 2.7% among films, against a bar of 2% and 22% for predicting no change", "least_change_taken_as_resolved": "4%"}, "mean coordination number": {"bar": "missed, with an error in a change of 13% (15% among films), against a bar of 10% and 69% for predicting no change", "least_change_taken_as_resolved": "17%"}}}, "atoms_in_the_cell": {"Al": 22, "O": 65, "Si": 14, "Zr": 2}, "density_g_per_cm3": 2.762, "youngs_modulus_gpa": 93.815, "mean_coordination": 4.395, "mean_bond_length_angstrom": 1.767, "formation_energy_ev_per_atom": -3.105, "static_dielectric_constant": 6.257, "refractive_index": 1.587, "tauc_gap_ev": 5.274, "bulk_modulus_gpa": 64.444, "shear_modulus_gpa": 37.306, "electronic_dielectric_constant": 2.483, "hse06_gap_between_levels_at_gamma_ev": 5.486, "failures": [], "structure_from_the_learned_potential": {"cubic_cell_side_angstrom": 11.059, "positions_angstrom": {"Al": [[6.642, 5.943, 4.268], [1.746, 8.325, 4.603], [0.914, 5.957, 3.735], [9.713, 0.585, 8.137], [1.482, 6.331, 7.159], [4.236, 3.224, 0.98], [0.74, 3.624, 7.268], [10.337, 2.397, 2.436], [6.319, 9.567, 7.261], [2.741, 10.547, 5.328], [10.367, 10.123, 5.585], [6.851, 2.9, 10.502], [9.506, 5.544, 2.671], [9.789, 3.877, 0.052], [6.313, 1.091, 1.923], [9.568, 6.82, 5.113], [6.252, 4.693, 8.593], [5.016, 8.11, 4.781], [3.041, 4.077, 9.687], [5.522, 5.911, 10.834], [4.077, 10.665, 8.255], [7.854, 4.531, 6.274]], "O": [[3.451, 7.591, 9.923], [7.774, 8.986, 7.89], [1.061, 9.829, 5.182], [3.215, 2.51, 10.753], [0.572, 2.831, 5.647], [10.039, 1.125, 1.329], [9.547, 2.169, 3.927], [1.244, 7.417, 8.515], [10.594, 8.899, 1.708], [5.588, 6.501, 9.081], [7.545, 0.493, 0.847], [5.809, 2.453, 0.783], [4.832, 8.967, 8.188], [10.897, 5.201, 7.635], [9.557, 7.505, 3.528], [8.205, 5.054, 8.029], [8.103, 0.876, 7.634], [1.278, 7.706, 0.196], [3.794, 0.047, 9.879], [9.736, 8.28, 6.073], [1.966, 5.412, 9.986], [2.564, 0.42, 1.22], [0.203, 3.057, 10.792], [5.722, 0.166, 7.793], [2.255, 4.902, 3.76], [9.712, 5.293, 10.159], [4.919, 0.063, 2.179], [3.399, 8.896, 4.746], [9.598, 7.301, 8.513], [7.732, 6.016, 2.601], [6.351, 2.097, 6.125], [6.453, 2.62, 8.779], [1.792, 3.132, 8.685], [6.044, 7.548, 3.393], [5.037, 6.326, 5.145], [2.905, 0.635, 3.99], [0.955, 2.59, 2.826], [10.722, 2.135, 8.257], [9.479, 0.319, 9.893], [10.216, 9.971, 7.628], [10.358, 5.379, 4.298], [6.824, 4.173, 4.531], [3.513, 6.787, 7.334], [6.286, 1.88, 3.479], [9.573, 10.054, 3.972], [1.33, 0.828, 9.958], [9.093, 3.308, 6.214], [7.98, 8.747, 2.012], [3.648, 2.471, 2.459], [11.054, 6.147, 1.934], [4.353, 3.305, 5.03], [6.668, 4.635, 10.338], [5.98, 9.18, 5.66], [6.155, 4.646, 6.861], [4.341, 4.311, 8.49], [6.173, 7.149, 0.763], [1.502, 7.644, 3.002], [8.544, 2.6, 10.782], [9.617, 3.981, 1.81], [4.21, 4.808, 0.26], [2.122, 4.694, 6.663], [10.154, 0.765, 6.079], [7.998, 6.15, 5.458], [3.086, 10.996, 6.912], [1.131, 6.924, 5.45]], "Si": [[1.904, 7.003, 9.93], [7.002, 7.456, 2.072], [8.949, 0.961, 0.186], [0.557, 7.655, 1.606], [0.677, 2.235, 9.532], [9.394, 8.968, 2.832], [10.019, 2.257, 5.424], [5.935, 2.795, 4.717], [4.341, 7.456, 8.582], [9.296, 8.616, 7.653], [3.536, 0.788, 2.476], [2.745, 0.876, 10.733], [6.68, 1.501, 7.583], [9.597, 5.684, 8.62]], "Zr": [[2.22, 3.01, 4.135], [4.192, 4.922, 6.446]]}}, "structure_relaxed_by_dft": {"cubic_cell_side_angstrom": 10.992, "positions_angstrom": {"Al": [[6.61, 5.921, 4.229], [1.746, 8.281, 4.558], [0.926, 5.915, 3.675], [9.674, 0.586, 8.072], [1.478, 6.306, 7.093], [4.2, 3.204, 0.974], [0.721, 3.606, 7.232], [10.257, 2.348, 2.445], [6.302, 9.55, 7.212], [2.708, 10.493, 5.329], [10.306, 10.04, 5.595], [6.82, 2.882, 10.446], [9.445, 5.504, 2.646], [9.75, 3.823, 0.071], [6.256, 1.043, 1.889], [9.561, 6.759, 5.092], [6.236, 4.666, 8.532], [5.007, 8.094, 4.749], [3.023, 4.062, 9.634], [5.467, 5.894, 10.744], [4.043, 10.6, 8.232], [7.808, 4.507, 6.224]], "O": [[3.443, 7.539, 9.855], [7.724, 8.921, 7.871], [1.051, 9.764, 5.161], [3.187, 2.475, 10.69], [0.56, 2.808, 5.618], [9.963, 1.068, 1.347], [9.454, 2.109, 3.924], [1.237, 7.432, 8.418], [10.526, 8.882, 1.699], [5.576, 6.468, 8.988], [7.476, 0.445, 0.804], [5.766, 2.428, 0.775], [4.808, 8.924, 8.106], [10.818, 5.192, 7.58], [9.521, 7.463, 3.514], [8.143, 5.042, 7.986], [8.046, 0.825, 7.593], [1.258, 7.696, 0.161], [3.79, 10.988, 9.876], [9.698, 8.199, 6.08], [1.925, 5.395, 9.871], [2.485, 0.411, 1.24], [0.24, 3.017, 10.765], [5.663, 0.189, 7.755], [2.295, 4.893, 3.726], [9.663, 5.236, 10.122], [4.854, 0.033, 2.161], [3.39, 8.865, 4.732], [9.546, 7.269, 8.554], [7.684, 5.996, 2.553], [6.332, 2.075, 6.071], [6.438, 2.625, 8.721], [1.796, 3.108, 8.626], [6.0, 7.521, 3.359], [5.028, 6.314, 5.128], [2.87, 0.65, 3.998], [0.931, 2.59, 2.824], [10.637, 2.161, 8.222], [9.447, 0.286, 9.822], [10.185, 9.899, 7.608], [10.312, 5.317, 4.252], [6.783, 4.149, 4.462], [3.476, 6.754, 7.267], [6.252, 1.828, 3.443], [9.498, 10.002, 3.996], [1.324, 0.787, 9.863], [9.031, 3.282, 6.204], [7.93, 8.726, 2.001], [3.616, 2.458, 2.445], [10.98, 6.116, 1.891], [4.327, 3.269, 4.99], [6.621, 4.614, 10.29], [5.992, 9.171, 5.6], [6.121, 4.601, 6.798], [4.317, 4.288, 8.434], [6.1, 7.142, 0.732], [1.511, 7.612, 2.955], [8.508, 2.559, 10.712], [9.545, 3.929, 1.818], [4.155, 4.782, 0.233], [2.098, 4.661, 6.607], [10.104, 0.752, 6.094], [7.974, 6.11, 5.409], [3.025, 10.952, 6.918], [1.109, 6.877, 5.387]], "Si": [[1.88, 6.991, 9.833], [6.948, 7.439, 2.033], [8.896, 0.915, 0.178], [0.549, 7.634, 1.578], [0.687, 2.215, 9.479], [9.335, 8.937, 2.834], [9.951, 2.229, 5.409], [5.905, 2.767, 4.665], [4.325, 7.418, 8.504], [9.252, 8.558, 7.654], [3.483, 0.78, 2.478], [2.715, 0.842, 10.684], [6.645, 1.496, 7.535], [9.537, 5.654, 8.593]], "Zr": [[2.204, 3.003, 4.135], [4.164, 4.894, 6.397]]}}, "run_times": ["melt and quench on the learned potential PET-MAD-S 1.6 (with VASP's single points, to correct its pressure), 6 runs (98 to 103 atoms): 5,318 to 6,305 s each on 4 vCPUs (AMD EPYC).", "r²SCAN+rVV10 relaxation in VASP, 6 runs (98 to 103 atoms): 208 to 470 s each on 16 vCPUs (AMD EPYC, Intel Xeon).", "r²SCAN response to a field in VASP, 4 runs (98 to 103 atoms): 832 to 1,337 s each on 16 vCPUs (AMD EPYC, Intel Xeon).", "r²SCAN response to a field in VASP (again, by damped steps, as the Born charges had missed their sum rule) (103 atoms): 1,535 s on 16 vCPUs (AMD EPYC).", "r²SCAN+rVV10 force constants in VASP, 4 runs (98 to 103 atoms): 454 to 701 s each on 16 vCPUs (AMD EPYC, Intel Xeon).", "r²SCAN+rVV10 elastic constants in VASP, 6 runs (98 to 103 atoms): 600 to 706 s each on 16 vCPUs (AMD EPYC, Intel Xeon).", "HSE06 levels in VASP, 4 runs (98 to 103 atoms): 85 to 200 s each on 16 vCPUs (AMD EPYC, Intel Xeon).", "r²SCAN optical spectrum in VASP, 4 runs (98 to 103 atoms): 466 to 618 s each on 16 vCPUs (AMD EPYC, Intel Xeon)."]}